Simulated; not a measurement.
{"film": "amorphous In–Ga–Zn oxide (In:Ga:Zn = 5:1:6)", "defect": "one added H", "method": "Plane-wave PAW DFT in VASP 6.6.1, with the potentials In_d, Ga_d_GW, Zn, O and H, at 450 eV, in a periodic amorphous cell of about 72 metal atoms, made self-consistent at the one k-point (¼, ¼, ¼). Each run begins with a rough one in PBEsol, which in a charged cell gives a BRMIX warning, as it starts from neutral atoms. Every run is a single point at a structure that r²SCAN relaxed in our DFT code, in a cell that a learned potential had quenched. A defect's structure is a minimum from a search about one site. It needn't be the lowest there, nor its charge the stable one. The cell has one defect for about 100 O, and a uniform background cancels any charge. Its O are matched to the perfect film's by the least movement, which also names any vacant site, and a distance from the defect is from the nearest of that site and its H. r²SCAN and LAK are meta-GGAs, and HSE06 is a screened hybrid. A quadrupole coupling, as NMR sees it, is C_Q = eQV_zz/h, where V_zz is the largest principal value in size of the electric field gradient at the nucleus, with the atoms at rest and no spin. η is that tensor's asymmetry, from 0 to 1, and near 1 the sign of C_Q means little. Q is 2.85783 for ²H, −25.58 for ¹⁷O, 772 for ¹¹⁵In, 107 for ⁷¹Ga and 122 for ⁶⁷Zn, in mb (Pyykkö, Mol. Phys. 116, 1328, 2018), the last good to 8%. The cores are frozen, so their polarisation is left out. The atoms described are any H, any hydroxyl's O, the nearest metal to any H on metal and, where electrons are trapped, the nearby metal or pair of metals whose spheres gain most s electrons in r²SCAN. Beside an H, those must also match the metals that hold the electrons in our DFT code. If that leaves no O or no metal, the most changed one is added, which is that within 4 Å whose 1s level the defect moves most, up or down. In, Ga and Zn count as bonded to O within 2.65, 2.35 and 2.5 Å, and to H within 2.45, 2.2 and 2.25, and H to O within 1.3.", "film's_making": "The film is modelled by 7 cubic, periodic and stoichiometric cells of 162 atoms, with no surface and no hydrogen of their own. A learned potential cooled each from a melt, at 10 K/ps from 1,900 to 700 K, at no pressure. 1 more of this film's cells was dropped for beginning to crystallise. r²SCAN relaxed the cells to zero pressure, though a cube keeps a shear stress of about 1 GPa, and aged them: it put a vacancy (neutral, and +2) or a proton at each O, or a hydride beside each metal atom, relaxed, undid that and relaxed again, and kept any form that was over 0.04 eV lower with no O–O or metal–metal bond. A wider search can still find lower ones. A sputtered or ALD film isn't made so, and its structure may differ.", "known_errors": "Against PySCF's r²SCAN with all electrons in 11 small molecules, the gradients at In, Ga and Zn were on average 10 to 12% too small with the usual potentials, and 2 to 4% with semicore ones, which free the next s and p shells. With either they were about 4% too small at O, and 3% too large at H. In four cells of amorphous InGaZnO₄, semicore potentials raised In's by 10%, Ga's by 9% and Zn's by 4%. No value here is corrected for that. In five defects' cells with the usual potentials, a cutoff of 600 eV or four k-points moved an element's in r²SCAN by under 1% on average. No larger cell was tried, and no second code has repeated a film.", "lab_check": "Against seven measured couplings of Zn, Ga and O in crystalline oxides and hydroxides, r²SCAN's median miss was 20%, which misses our bar of 15%, LAK's 20% and HSE06's 18%. r²SCAN's were 20 to 26% too small at three Ga, 43% at the one Zn, and up to 17% too large at three O. With semicore potentials, which we tried afterwards, its median miss was 18%. We found none at In or H, or in a film.", "series": "Quadrupole couplings: added H atoms in amorphous In–Ga–Zn oxide (In:Ga:Zn = 5:1:6)", "cell": {"name": "cell 5, site 123", "atoms_with_no_defect": "In30 Ga6 Zn36 O90", "side_Å": 12.78, "film's_density_g/cm³": 6.14}, "charge": "−1", "hydrogen_is": "a hydroxyl", "atoms_within_4_Å_of_the_defect_or_described_below,_by_their_numbers_in_this_cell,_xyz_in_Å": "H 162: 0.00 0.00 0.00; O 100: -0.95 0.19 0.08; O 151: 1.53 -0.78 0.26; Zn 44: -2.18 -0.96 -0.91; Zn 55: -1.75 1.81 -0.62; Ga 32: 1.03 -1.51 1.87; Zn 45: 1.35 -2.06 -1.13; Zn 46: 2.93 0.55 0.34; O 87: -0.82 -1.98 2.16; O 141: -2.44 0.63 -2.18; O 123: 1.00 -0.22 3.17; O 150: -1.13 1.71 2.65; O 75: 1.08 1.20 -3.11; O 159: 2.51 1.91 1.58; O 118: 0.25 -3.51 -0.49; In 12: -1.23 -0.20 3.35; In 6: 0.85 2.24 2.70; O 73: -0.74 3.30 -1.35; Zn 41: -0.93 0.80 -3.45; O 161: -3.19 2.08 0.70; O 124: -3.77 -1.14 0.26; In 3: -1.74 -3.56 -1.18", "about_this_form": ["A wider search in r²SCAN has since found a lower form at this site and charge.", "In r²SCAN this form's highest filled level lies over the conduction edge or within 0.3 eV of it, so in a larger cell the band may take its electrons.", "Its H is bonded as at charge +1, and metals nearby trap the two further electrons. Except in Ga-rich films with no In, such forms nearly always lie over their site's form at +1 in HSE06, even with the Fermi level at the conduction edge.", "The film doesn't go back once this defect is undone, so its changes include a lasting rearrangement."], "nuclei": [{"nucleus": "²H of atom 162", "is": "a hydroxyl's H", "neighbours_(and_how_many_O_each_metal_has)": "nearest O at 0.976 and 1.74 Å; its O has Zn at 1.94 Å (4 O), Zn at 1.95 Å (3 O)", "C_Q_MHz": {"r²SCAN": 0.251, "LAK": 0.25, "HSE06": 0.252}, "η": {"r²SCAN": 0.03, "LAK": 0.03, "HSE06": 0.03}}, {"nucleus": "¹⁷O of atom 100", "is": "a hydroxyl's O", "neighbours_(and_how_many_O_each_metal_has)": "Zn at 1.94 Å (4 O), Zn at 1.95 Å (3 O); H at 0.976 Å", "from_the_defect_Å": 0.98, "in_the_perfect_film": "Zn at 1.88 Å (3 O), Zn at 1.95 Å (5 O), Zn at 2.03 Å (4 O), In at 2.18 Å (5 O)", "moved_from_there_Å": 2.77, "in_the_perfect_film_in_r²SCAN": {"C_Q_MHz": 1.53, "η": 0.62}, "C_Q_MHz": {"r²SCAN": -5.5, "LAK": -5.64, "HSE06": -5.66}, "η": {"r²SCAN": 0.72, "LAK": 0.66, "HSE06": 0.71}}, {"nucleus": "¹¹⁵In of atom 3", "is": "a metal with a share of the trapped electrons", "neighbours": "O at 2.10, 2.15, 2.18 and 2.58 Å; nearest metal Zn at 2.65 Å", "from_the_defect_Å": 4.13, "in_the_perfect_film": "O at 2.06, 2.10, 2.12, 2.18 and 2.28 Å; nearest metal Zn at 3.11 Å", "moved_from_there_Å": 0.4, "s_electrons_gained_in_r²SCAN": 0.16, "in_the_perfect_film_in_r²SCAN": {"C_Q_MHz": 184, "η": 0.59}, "C_Q_MHz": {"r²SCAN": -272, "LAK": -286, "HSE06": -297}, "η": {"r²SCAN": 0.65, "LAK": 0.61, "HSE06": 0.65}}], "other_atoms_within_4_Å": {"columns": "the atom (and its neighbours), its distance from the defect in Å, C_Q in MHz in the perfect film in r²SCAN, the same here in r²SCAN, LAK and HSE06, and η here in r²SCAN", "rows": ["O 151 (GaZn2) 1.74 5.28 4.26 4.04 4.38 0.56", "Zn 44 (3 O) 2.55 57.9 -13.7 -13.5 -13.9 0.27", "Zn 55 (4 O) 2.60 -25.6 19.6 19.7 19.8 0.37", "Ga 32 (4 O) 2.62 22.3 20.9 20.9 21.8 0.11", "Zn 45 (4 O) 2.71 20.3 38.1 38.8 38.9 0.47", "Zn 46 (4 O) 3.00 18.0 21.1 21.6 21.6 0.20", "O 87 (In2GaZn) 3.04 2.72 2.62 2.43 2.77 0.53", "O 141 (InZn3) 3.33 2.48 -1.58 -1.55 -1.69 0.49", "O 123 (In3Ga) 3.33 3.50 3.11 2.92 3.27 0.91", "O 150 (In3) 3.35 4.76 5.67 5.13 5.98 0.34", "O 75 (In2Zn2) 3.50 4.95 4.73 4.26 5.04 0.39", "O 159 (InZn2) 3.53 4.82 4.90 4.49 5.14 0.59", "O 118 (In2Zn) 3.55 4.33 4.84 4.43 5.05 0.48", "In 12 (5 O) 3.58 212 173 171 182 0.63", "In 6 (5 O) 3.60 292 339 336 357 0.89", "O 73 (InZn2) 3.64 4.97 3.92 3.57 4.13 0.56", "Zn 41 (4 O) 3.66 21.5 24.8 25.2 25.2 0.68", "O 161 (In2Zn2) 3.87 1.93 -2.82 -2.69 -2.95 0.97", "O 124 (Zn4) 3.94 2.41 -2.01 -1.97 -2.10 0.25"]}, "run_times": ["r²SCAN ground state, with core levels and field gradients, in VASP, 2 runs (162 to 163 atoms): 504 to 755 s each on 16 vCPUs (AMD EPYC, Intel Xeon).", "LAK ground state, with core levels and field gradients, in VASP (163 atoms): 967 s on 16 vCPUs (AMD EPYC).", "HSE06 ground state, with core levels and field gradients, in VASP (163 atoms): 3,094 s on 16 vCPUs (Intel Xeon)."]}